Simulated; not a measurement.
{"formula": "YCoIr", "space_group": "Imma", "property": "magnetocrystalline anisotropy and orbital moments", "method": {"name": "r²SCAN with spin–orbit coupling, in the projected form, by second variation, summed by tetrahedra, without the spins' canting", "program": "dft", "known_error": "On 20 ferromagnetic metals in our tests, given their measured structures and orders, it had the measured easy direction for 16 and the anisotropy constant within a factor of two for 10, but another order can reverse its sign. r²SCAN has no unique form for spins that can tilt. On 60 random magnets with small cells, in the DFT code but with smearing, older PAW data and coarser k-meshes, the spin–orbit part in its multicollinear form, which we trust less, differed from the projected form's by a median of 21%, and had the other sign for 6."}, "notes": ["The anisotropy field is 2K/M, the magnetic hardness is √(K/μ₀M²), and the bound on the energy product is for a coercivity as large as that field.", "With so heavy an element, second variation can be a third off a self-consistent result.", "The anisotropy is for 0 K, and includes the dipolar energy. We haven't tested the orbital moments against measurements.", "The remaining notes are on the crystal's structure and ground state.", "r²SCAN puts the magnetic metals Cr, Fe and Co too low in energy beside many of their compounds, so one that has been made can seem unstable, most of all where that element is among its competing phases.", "r²SCAN can give a metal moments that are too large, or that the real one lacks, and can choose the wrong order."], "structure": {"cell": {"a": 5, "b": 5.575, "c": 7.234}, "sites": [["Y", "4e", 0, 0.25, 0.6196], ["Co", "4c", 0.25, 0.25, 0.25], ["Ir", "4a", 0, 0, 0]], "relaxed_in": "r²SCAN", "starting_structure": "a calculated one from the Alexandria database"}, "values": {"anisotropy_constant_MJ_per_m3": 1.08, "anisotropy_energy_meV_per_magnetic_atom": 0.34, "easy_axis": "a", "hard_axis": "b", "direction_is_clear_of_the_k_point_error": true, "anisotropy_field_T": 6.7, "magnetic_hardness_parameter": 2.89, "bound_on_the_energy_product_kJ_per_m3": 32, "spin_magnetisation_T": 0.4, "orbital_moments_μB": {"spins along a": {"Y": -0.01, "Co": 0.119, "Ir": 0.059}, "spins along c": {"Y": -0.025, "Co": 0.098, "Ir": 0.047}}}, "ground_state": {"method": "r²SCAN", "program": "dft", "energy_above_hull_meV_per_atom": 7, "magnetic_order": "ferromagnetic"}, "notes_on_the_results": {"notes": ["Spin–orbit coupling is added to the collinear state by second variation. In r²SCAN the spin moments within atomic spheres are Y −0.12, Co 1.83, Ir 0.27 μB.", "The easiest direction is a. Spins along c cost 0.339 meV per magnetic atom more, and along b, the hardest, 0.464. The barrier between the first two is K = 1.08 MJ/m³, to within about 0.07 from the k-points and how they are summed.", "In meV per magnetic atom, the energy along c less that along a is made of +0.332 from spin–orbit coupling in second variation with smearing, −0.018 from removing the smearing and +0.025 from the dipolar fields between the atoms (without a sample's shape). Half the change in each element's spin–orbit energy is Y −0.006, Co −0.021, Ir +0.461. That splits what two elements cause together equally between them, and would add up to the first part if second order were exact.", "Orbital moments are means over a site's atoms, projected on orthogonalised (Löwdin) atomic orbitals, in second variation, and positive where parallel to the atom's spin.", "The dipolar part is summed over the spin density of the run without spin–orbit coupling. It leaves out each atom's field on itself, taking an atom to be all the points that lie nearest to it. With touching spheres as the atoms, it would be +0.024 meV per magnetic atom, in place of +0.025.", "In its projected form, r²SCAN sees the spin density only along the direction that is being tested, so a tilt of the spins away from that direction has no exchange field. Symmetry lets the spins cant when they lie along some of these directions. The projected form leaves out the energy of that canting, which can exceed the whole anisotropy, and reverse its sign.", "By the DFT code's own check, second variation's spin–orbit part may be off even in sign, through terms of higher order in the coupling or too coarse a k-mesh.", "The finest k-mesh has 11,664 points. The directions' energies are summed on it by tetrahedra, which have no smearing but converge more slowly with the k-mesh. The density, the spin and orbital moments and the elements' shares have a Gaussian smearing of 0.1 eV. The PAW data and the cutoff, of 627 eV, are the defaults of the DFT code."]}, "run_times": {"this_property": ["r²SCAN single point (6 atoms, 432 k-points, spin-polarised): 26 s on 4 vCPUs (Intel Xeon).", "NumPy and SciPy, dipolar sum over the spin density: 4 s on 4 vCPUs (Intel Xeon).", "r²SCAN single point with force-theorem magnetic anisotropy, continued from the converged state, 2 runs (6 atoms, 432 k-points, spin-polarised): 4.3 min (3,456-point k-mesh for the non-self-consistent bands) and 9.7 min (11,664-point k-mesh for the non-self-consistent bands) on 4 vCPUs (Intel Xeon).", "Together these used 58 vCPU-minutes."]}}